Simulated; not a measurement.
{"material": "amorphous As₃₈Ge₂₂Te₄₀", "family": "selector and phase-change alloys", "design": {"base": "As", "second": "Ge", "second_percent": 22, "third": "Te", "third_percent": 40, "fourth": null, "fourth_percent": 0}, "nominal_atomic_percent": {"As": 38.0, "Ge": 22.0, "Te": 40.0}, "method": "One cell of this glass, which learned potentials quenched from the melt and DFT then relaxed. One cell's values scatter about the glass's. The melts were cooled under a load, which was chosen to bring six trial glasses near their measured densities. So fast a quench leaves more disorder than a real glass has, and the composition may really crystallise or unmix. VASP then calculated the cells in r²SCAN+rVV10 at one k-point, without spin. A cell counts as relaxed if no force is over 0.15 eV/Å. A learned potential proposes how the ions follow a strain or a field, and directions in which it slides are pinned. That can leave one cell's modulus a fifth too high. The moduli are Voigt's averages, an upper bound. Neighbours are counted within 0.4 Å of the sum of their covalent radii but not across four-membered rings, and their means are over the atoms. The mean bond length averages each kind of bond's median. The formation energy is from the elements' crystals and molecules, whose runs had their own cutoff and k-meshes, with no correction. The electrons' responses are plain r²SCAN's. The spectrum is of independent electrons on a finer mesh, with the empty bands raised by HSE06's shift. Tauc's line is fitted where α is 100,000 to 400,000 per cm. The index is at 1550 nm, from that spectrum alone. The index leaves out the defects' absorption, below the Tauc gap or under 0.25 eV in r²SCAN. A nearly gapless cell's index can be a fifth from the others'.", "check_against_measurements": {"summary": "Against measurements on chalcogenide films and glasses, this method's mean error, and its root-mean-square error in a change, were: density 3% low and 4% (32 cases, and 1 with no value); Young's modulus 14% low and 20% (32 cases); index 7% high and 11% (18 cases); dielectric constant κ 4% high and 24% (8 cases, and 2 with no value); Tauc gap 22% low and 29% (27 cases). Over amorphous materials of all sorts, they were 1% high and 2% for 50 bond lengths, and 1% high and 13% for 53 coordination numbers. Between like materials the Tauc gap did no better than predicting no change. There were too few cases to judge dielectric constant κ. No formation energy or thermal conductivity was compared.", "properties": {"density": {"bar": "met", "least_change_taken_as_resolved": "10%"}, "Young's modulus": {"bar": "missed, with an error in a change of 20%, against a bar of 13% and 44% for predicting no change", "least_change_taken_as_resolved": "22%"}, "refractive index": {"bar": "missed, with an error in a change of 11%, against a bar of 3.5% and 22% for predicting no change", "least_change_taken_as_resolved": "13%"}, "mean bond length": {"bar": "missed, with an error in a change of 2.7% among films, against a bar of 2% and 22% for predicting no change", "least_change_taken_as_resolved": "4%"}, "mean coordination number": {"bar": "missed, with an error in a change of 13% (15% among films), against a bar of 10% and 69% for predicting no change", "least_change_taken_as_resolved": "17%"}}, "failed": {"Tauc gap, between like materials": "an error in a change of 29%, against a bar of 9% and 24% for predicting no change"}}, "atoms_in_the_cell": {"As": 38, "Ge": 22, "Te": 40}, "density_g_per_cm3": 5.198, "youngs_modulus_gpa": 21.47, "mean_coordination": 2.86, "mean_bond_length_angstrom": 2.593, "formation_energy_ev_per_atom": 0.084, "static_dielectric_constant": 24.302, "refractive_index": 4.357, "tauc_gap_ev": 0.703, "bulk_modulus_gpa": 17.392, "shear_modulus_gpa": 8.295, "electronic_dielectric_constant": 15.136, "hse06_gap_between_levels_at_gamma_ev": 0.692, "failures": [], "structure_from_the_learned_potential": {"cubic_cell_side_angstrom": 14.444, "positions_angstrom": {"As": [[1.754, 13.147, 0.994], [3.252, 4.121, 1.87], [2.817, 9.859, 5.871], [6.015, 8.657, 12.426], [6.595, 5.359, 13.972], [3.339, 6.425, 7.848], [1.767, 0.5, 8.404], [7.76, 10.563, 3.702], [6.654, 8.515, 4.637], [7.291, 7.888, 8.635], [0.358, 10.402, 2.463], [4.199, 8.507, 4.266], [1.378, 12.547, 3.387], [1.538, 2.339, 2.394], [1.897, 5.307, 0.129], [0.976, 10.958, 0.126], [5.978, 13.498, 9.42], [12.408, 0.294, 9.966], [11.458, 2.869, 12.244], [7.895, 7.405, 13.438], [14.209, 3.958, 0.042], [14.307, 10.455, 10.375], [4.953, 0.836, 10.78], [2.991, 3.511, 5.536], [14.24, 3.609, 3.568], [0.705, 6.891, 1.666], [9.576, 13.824, 11.653], [9.604, 7.435, 5.716], [11.723, 10.687, 4.38], [1.101, 5.109, 5.035], [13.328, 5.222, 1.973], [11.043, 2.371, 9.863], [4.765, 6.742, 11.408], [0.492, 3.721, 9.1], [1.656, 8.072, 7.173], [4.058, 13.285, 0.025], [7.79, 0.339, 8.352], [12.528, 11.275, 2.119]], "Ge": [[9.851, 9.159, 3.855], [9.439, 4.206, 12.529], [14.43, 0.631, 0.741], [8.863, 1.273, 10.314], [13.982, 1.458, 8.554], [6.823, 9.517, 6.86], [4.669, 10.68, 7.258], [10.332, 0.893, 13.485], [2.483, 2.87, 7.854], [1.626, 8.957, 9.487], [8.969, 12.098, 0.379], [11.645, 8.15, 6.902], [5.63, 1.659, 5.002], [8.735, 3.752, 5.232], [8.755, 1.54, 1.059], [6.563, 2.259, 7.373], [9.594, 1.474, 4.784], [4.721, 11.273, 1.316], [13.741, 0.774, 12.116], [2.529, 0.625, 10.718], [11.791, 9.385, 0.655], [4.932, 7.714, 9.206]], "Te": [[1.613, 12.47, 7.464], [13.518, 4.577, 6.644], [10.363, 7.595, 1.824], [3.973, 10.198, 9.76], [12.882, 5.445, 12.824], [4.82, 13.28, 7.033], [7.366, 2.883, 11.691], [2.13, 7.151, 11.387], [13.406, 0.963, 6.03], [3.161, 9.458, 0.254], [4.765, 3.057, 9.251], [6.652, 3.781, 3.702], [4.57, 11.927, 3.783], [5.209, 6.691, 1.202], [5.058, 0.513, 1.739], [8.194, 4.26, 7.705], [8.895, 4.332, 0.655], [7.147, 10.128, 1.1], [13.525, 11.631, 8.147], [13.54, 14.014, 3.102], [13.923, 8.029, 13.998], [7.525, 9.748, 10.502], [1.751, 2.951, 11.525], [2.032, 1.175, 4.702], [10.813, 0.241, 6.72], [9.359, 6.547, 11.407], [4.428, 2.628, 0.026], [12.33, 13.62, 13.836], [12.394, 8.698, 10.761], [10.949, 1.873, 2.605], [13.407, 8.819, 5.094], [10.57, 9.917, 8.549], [10.484, 5.407, 4.333], [8.729, 11.24, 6.695], [4.701, 6.24, 5.634], [12.928, 6.62, 8.592], [10.35, 10.392, 13.192], [7.612, 14.339, 4.421], [7.382, 12.933, 12.772], [1.195, 13.254, 11.887]]}}, "structure_relaxed_by_dft": {"cubic_cell_side_angstrom": 14.503, "positions_angstrom": {"As": [[1.975, 13.317, 1.078], [3.216, 4.22, 1.827], [2.892, 9.899, 5.98], [6.054, 8.613, 12.622], [6.706, 5.275, 14.005], [3.243, 6.496, 8.008], [1.742, 0.458, 8.401], [7.78, 10.571, 3.811], [6.684, 8.486, 4.695], [7.252, 7.878, 8.757], [0.403, 10.471, 2.382], [4.217, 8.482, 4.379], [1.531, 12.534, 3.427], [1.501, 2.401, 2.355], [1.775, 5.366, 0.139], [1.072, 11.222, 0.1], [5.896, 13.599, 9.522], [12.428, 0.209, 9.948], [11.577, 2.844, 12.201], [7.994, 7.318, 13.452], [14.18, 3.973, 0.065], [14.275, 10.569, 10.408], [4.874, 0.946, 10.803], [2.987, 3.486, 5.542], [14.234, 3.624, 3.579], [0.581, 6.913, 1.723], [9.681, 13.782, 11.728], [9.664, 7.429, 5.796], [11.828, 10.719, 4.431], [1.165, 5.154, 4.97], [13.244, 5.246, 1.982], [11.063, 2.292, 9.839], [4.704, 6.778, 11.581], [0.418, 3.727, 9.106], [1.633, 8.194, 7.293], [4.272, 13.457, 0.074], [7.749, 0.279, 8.428], [12.607, 11.369, 2.162]], "Ge": [[9.902, 9.197, 3.957], [9.552, 4.17, 12.517], [0.071, 0.608, 0.74], [8.915, 1.164, 10.378], [14.01, 1.433, 8.581], [6.847, 9.489, 6.933], [4.738, 10.734, 7.336], [10.467, 0.875, 13.512], [2.41, 2.829, 7.84], [1.64, 9.124, 9.602], [9.097, 12.156, 0.461], [11.748, 8.148, 6.927], [5.614, 1.709, 4.986], [8.763, 3.752, 5.205], [8.864, 1.492, 1.007], [6.61, 2.223, 7.371], [9.57, 1.445, 4.724], [4.903, 11.431, 1.363], [13.78, 0.644, 12.104], [2.453, 0.682, 10.736], [11.814, 9.448, 0.712], [4.88, 7.755, 9.366]], "Te": [[1.506, 12.463, 7.342], [13.621, 4.675, 6.551], [10.262, 7.714, 1.834], [4.037, 10.297, 9.858], [13.022, 5.486, 12.805], [4.824, 13.369, 7.124], [7.457, 2.804, 11.785], [2.072, 7.313, 11.512], [13.27, 1.004, 6.121], [3.273, 9.763, 0.104], [4.748, 3.066, 9.224], [6.631, 3.869, 3.722], [4.56, 11.914, 3.848], [5.286, 6.725, 1.077], [5.362, 0.841, 1.531], [8.255, 4.23, 7.701], [9.05, 4.294, 0.613], [7.27, 10.166, 1.168], [13.512, 11.608, 8.089], [13.781, 14.049, 3.102], [13.918, 8.094, 14.122], [7.507, 9.746, 10.615], [1.573, 3.012, 11.512], [1.89, 1.222, 4.662], [10.68, 0.217, 6.763], [9.427, 6.498, 11.351], [4.197, 2.75, 14.378], [12.42, 13.629, 13.884], [12.461, 8.704, 10.822], [11.057, 1.73, 2.586], [13.469, 8.773, 5.015], [10.607, 9.879, 8.638], [10.55, 5.441, 4.371], [8.788, 11.207, 6.769], [4.69, 6.259, 5.836], [13.079, 6.632, 8.606], [10.396, 10.423, 13.279], [7.552, 14.415, 4.243], [7.496, 12.941, 12.896], [1.31, 13.261, 11.932]]}}, "run_times": ["melt and quench on a learned NEP in LAMMPS, and an anneal on PET-MAD-S 1.6, 6 runs (100 atoms): 769 to 1,547 s each on 4 vCPUs (AMD EPYC, Intel Xeon).", "r²SCAN+rVV10 relaxation in VASP, 6 runs (100 atoms): 357 to 1,371 s each on 16 vCPUs (AMD EPYC, Intel Xeon).", "r²SCAN response to a field in VASP, 4 runs (100 atoms): 1,432 to 3,310 s each on 16 vCPUs (AMD EPYC, Intel Xeon).", "r²SCAN+rVV10 force constants in VASP, 4 runs (100 atoms): 631 to 1,689 s each on 16 vCPUs (AMD EPYC).", "r²SCAN+rVV10 elastic constants in VASP, 6 runs (100 atoms): 750 to 1,294 s each on 16 vCPUs (AMD EPYC, Intel Xeon).", "HSE06 levels in VASP, 4 runs (100 atoms): 209 to 345 s each on 16 vCPUs (AMD EPYC, Intel Xeon).", "r²SCAN optical spectrum in VASP, 4 runs (100 atoms): 377 to 693 s each on 16 vCPUs (AMD EPYC, Intel Xeon)."]}